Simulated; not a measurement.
{"formula": "CaFe2(P2O7)2", "space_group": "P-1", "property": "effective masses", "method": {"name": "r²SCAN+U without spin–orbit coupling or phonons, as the bare bands' conductivity masses, averaged over each edge's carriers at 300 K", "program": "The DFT code and BoltzTraP2 26.3.1"}, "notes": ["A carrier's mass is the harmonic mean over directions.", "The distance to the next band is the least at one k-point, among the states within 0.1 eV of the edge.", "A density-of-states mass is that of one band with both spins which would hold as many carriers.", "The moments are held in their order, which a real crystal may have lost at 300 K. Another order, even of nearly the same energy, can halve or double a heavy mass.", "Values are capped at 50 mₑ. A heavier mass is only rough, and the interpolation's noise can make it far too light.", "These masses can depend strongly on the U, and with the same U two codes differed by a quarter in one of our tests. Real carriers in such a crystal may hop as small polarons, which are left out.", "Coordinates of k are in the reciprocal axes of the conventional cell.", "The remaining notes are on the crystal's structure and ground state.", "In our tests on oxides, the gap in r²SCAN with a U missed measured ones by 0.5 eV on average, and was about as often too wide as too narrow.", "r²SCAN+U can choose the wrong magnetic order, or give one to a crystal that really has none."], "caution": "Some of these results are doubtful; see the notes after them.", "values": {"electron_mass_mₑ": 32, "electron_masses_by_direction_mₑ": {"at 8° from a": 13, "at 8° from the normal to the ac plane": "over 50", "normal to the ab plane": "over 50"}, "electron_density_of_states_mass_mₑ": 11, "effective_density_of_conduction_states_at_300_K_per_cm3": 9.4e+20, "conduction_bottom_at": "zone-boundary point k = (0.5, 0.5, 0.5)", "distance_to_the_next_conduction_band_of_its_spin_eV": 0.07, "distance_to_the_conduction_bottom_of_the_other_spin_eV": 0.31, "hole_mass_mₑ": 5.2, "hole_masses_by_direction_mₑ": {"at 7° from [11−1]": 2.8, "at 15° from [101]": 5.8, "at 21° from [1−1−1]": 22}, "hole_density_of_states_mass_mₑ": 7.2, "effective_density_of_valence_states_at_300_K_per_cm3": 4.8e+20, "valence_top_at": "zone-boundary point k = (0, 0, 0.5)", "distance_to_the_next_valence_band_of_its_spin_eV": 0.07, "distance_to_the_valence_top_of_the_other_spin_eV": 0.04}, "structure": {"cell": {"a": 4.794, "b": 7.06, "c": 7.817, "alpha": 89.41, "beta": 88.05, "gamma": 72.41}, "sites": [["Ca", "1a", 0, 0, 0], ["Fe", "1b", 0, 0, 0.5], ["Fe", "1e", 0.5, 0.5, 0], ["P", "2i", 0.0408, 0.3802, 0.2452], ["P", "2i", 0.3852, 0.2189, 0.7112], ["O", "2i", 0.0912, 0.2039, 0.3612], ["O", "2i", 0.1014, 0.6604, 0.9191], ["O", "2i", 0.1842, 0.0863, 0.7224], ["O", "2i", 0.1885, 0.438, 0.6615], ["O", "2i", 0.3188, 0.4331, 0.2076], ["O", "2i", 0.385, 0.8276, 0.4295], ["O", "2i", 0.5071, 0.2289, 0.8902]], "relaxed_in": "r²SCAN+U (U = 2.5 eV on Fe)", "starting_structure": "a guess, made by putting other elements into another crystal's structure, and relaxing or resizing it with learned potentials"}, "ground_state": {"method": "r²SCAN+U", "program": "dft", "energy_above_hull_meV_per_atom": 0, "magnetic_order": "ferrimagnetic"}, "notes_on_the_results": {"notes": ["Electrons, whose edge lies at the zone-boundary point k = (0.5, 0.5, 0.5): 13.1 mₑ at 8° from a, 58 at 8° from the normal to the ac plane and 3800 normal to the ab plane, with a harmonic mean of 31.9. Their density-of-states mass, that of one band with both spins which would hold as many carriers as all their valleys do, is 11.2 mₑ. At the edge's own wavevector, the next band of its spin lies 0.22 eV higher. Among the states within 0.1 eV of the edge, that vertical distance falls to about 0.07 eV. The other spin's edge lies about 0.31 eV higher.", "The remaining notes are on the crystal's structure and ground state.", "Its opposed Fe moments are equal, as in an antiferromagnet, and it counts as ferrimagnetic only because no symmetry relates their sites."], "on_the_method": {"known_error": "We have no test on magnets or on bands as narrow as its electrons' and holes', whose masses depend strongly on the functional and the U, and whose real carriers often hop as small polarons."}}, "run_times": {"this_property": ["r²SCAN+U single point with band energies, 5 runs (21 atoms, 160 k-points, spin-polarised): from 43 s (bands at 106 k-points) to 55 s (bands at 268 k-points) on 16 vCPUs (AMD EPYC), summing to 4.2 min.", "BoltzTraP2, band interpolation and Boltzmann transport (21 atoms, 15 bands, 643 irreducible k-points): 19 s on 4 vCPUs (AMD EPYC).", "Together these used 68 vCPU-minutes."]}}